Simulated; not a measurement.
{"material": "amorphous Tm₀.₇Sr₀.₃O₁.₃₅ on GaN", "family": "amorphous insulators on GaN and silicon carbide", "design": {"channel": "GaN", "host": "Tm", "guest": "Sr", "share": 0.3, "nitrogen": 0}, "what": "one cell of amorphous Tm₀.₇Sr₀.₃O₁.₃₅", "formula": "Sr13Tm30O58", "method": "Quenched from the melt with the learned potential PET-MAD, which also gave the vibrations, and relaxed with its cell in r²SCAN (our DFT code). The gap with vibrations is from one snapshot, so its difference from the gap at rest is noisy. A gap is at Γ. It passes over one filled level for every 20 anions, and up to as many empty ones that are spread over fewer than ten atoms. The optical permittivity is from r²SCAN in VASP.", "check_against_measurements": {"summary": "Barriers for holes were compared with 18 photoemission values from three groups, mostly of simple oxides on GaN. A change of insulator within one group's values was 0.63 eV off, against 1.03 eV for predicting no change, but among the metal oxides alone it was hardly better than predicting no change. Barriers for electrons failed the same check (1.6 eV off, no better than no change), and oxynitrides, the interface's own dipole and the other properties are unchecked.", "properties": {"barrier for holes": {"bar": "missed, with an error in a change of 0.63 eV, where 0.5 was allowed and predicting no change gives 1.03", "least_change_taken_as_resolved": "0.65 eV"}}, "failed": {"barrier for electrons": "an error in a change of 1.63 eV, against a bar of 0.50 and 1.60 for predicting no change"}}, "caveats": ["The learned potential treated Tm as Lu. DFT has Tm with its 4f shell in the core, so the edges leave out any 4f levels.", "The hybrid's gaps of these glasses can miss those of real films by about 2 eV either way. Silica's is 9.9 eV against a measured 8.9 (Afanas'ev and Stesmans, 2000), and MgO's barriers on GaN are 2.3 eV for holes and 0.1 for electrons, against a measured 1.2 and 2.8 (Supardan and colleagues, 2019)."], "caution": "Some of these results are doubtful; see the notes after them.", "quench_ps": 13.8, "partly_crystallised": false, "density_g_cm3": 7.384, "optical_permittivity_zz": 3.523, "gap_ev": {"r2scan": 3.539, "hse06": 4.492, "dielectric_dependent_pbe0": 5.519, "dielectric_dependent_pbe0_with_vibrations": 5.349}, "cations": {"Sr": {"anions_around": 5.615, "median_bond_angstrom": 2.514}, "Tm": {"anions_around": 5.667, "median_bond_angstrom": 2.223}}, "largest_force_left_ev_angstrom": 0.024, "structure_from_learned_potential": {"lattice_angstrom": [[11.695, 0.0, 0.0], [0.0, 11.695, 0.0], [0.0, 0.0, 11.695]], "sites_fractional": [["Sr", 0.2202, 0.7217, 0.3433], ["Sr", 0.1432, 0.2704, 0.0619], ["O", 0.0532, 0.4575, 0.083], ["Tm", 0.1717, 0.7972, 0.0583], ["Tm", 0.0347, 0.8497, 0.7979], ["O", 0.3364, 0.3535, 0.1167], ["O", 0.6154, 0.0031, 0.3546], ["Tm", 0.503, 0.9035, 0.028], ["O", 0.3568, 0.3033, 0.5162], ["O", 0.6383, 0.7927, 0.9882], ["Sr", 0.9365, 0.987, 0.039], ["O", 0.2896, 0.9896, 0.4383], ["O", 0.9089, 0.2704, 0.4616], ["Tm", 0.5054, 0.1066, 0.7783], ["Tm", 0.41, 0.3879, 0.9328], ["Sr", 0.197, 0.0812, 0.2633], ["Tm", 0.6923, 0.1903, 0.0457], ["Tm", 0.7061, 0.5938, 0.5348], ["O", 0.514, 0.2325, 0.9384], ["O", 0.4034, 0.984, 0.8784], ["Sr", 0.093, 0.381, 0.4696], ["O", 0.8173, 0.1181, 0.9344], ["O", 0.5701, 0.0558, 0.0986], ["O", 0.752, 0.4478, 0.6402], ["O", 0.1421, 0.8732, 0.2194], ["Tm", 0.9831, 0.8955, 0.3207], ["O", 0.3733, 0.5631, 0.2942], ["O", 0.6161, 0.2973, 0.4511], ["Sr", 0.6616, 0.4396, 0.8352], ["O", 0.047, 0.7179, 0.9459], ["Tm", 0.3458, 0.8765, 0.5639], ["Tm", 0.8129, 0.0392, 0.7636], ["O", 0.4215, 0.1431, 0.2852], ["Tm", 0.9002, 0.7945, 0.5648], ["Tm", 0.1853, 0.4748, 0.2041], ["O", 0.2328, 0.4054, 0.8945], ["O", 0.5337, 0.5013, 0.0007], ["O", 0.8816, 0.2217, 0.7227], ["O", 0.4611, 0.4422, 0.7589], ["Tm", 0.4473, 0.9624, 0.3223], ["Tm", 0.9493, 0.2086, 0.284], ["O", 0.997, 0.7026, 0.7011], ["O", 0.4363, 0.0232, 0.6238], ["O", 0.0248, 0.1237, 0.1465], ["Tm", 0.413, 0.6013, 0.6909], ["Tm", 0.2388, 0.0794, 0.8912], ["O", 0.0853, 0.1968, 0.8763], ["O", 0.6064, 0.2408, 0.6946], ["O", 0.7841, 0.0839, 0.5761], ["Tm", 0.4341, 0.1858, 0.1055], ["Tm", 0.6694, 0.7853, 0.8017], ["O", 0.218, 0.6229, 0.0963], ["Tm", 0.9089, 0.539, 0.708], ["Tm", 0.9712, 0.1137, 0.5566], ["O", 0.9583, 0.9545, 0.6617], ["O", 0.4775, 0.8329, 0.1995], ["Tm", 0.6312, 0.1763, 0.3145], ["O", 0.5228, 0.5413, 0.5487], ["O", 0.8902, 0.8187, 0.1748], ["Sr", 0.4134, 0.3532, 0.3217], ["O", 0.2778, 0.1087, 0.0616], ["O", 0.109, 0.4841, 0.645], ["O", 0.6435, 0.974, 0.7693], ["O", 0.9941, 0.434, 0.8362], ["O", 0.8606, 0.8774, 0.861], ["O", 0.7194, 0.7569, 0.6189], ["O", 0.1273, 0.2068, 0.5971], ["Sr", 0.6697, 0.4562, 0.1401], ["Tm", 0.76, 0.2679, 0.581], ["Tm", 0.3274, 0.8193, 0.8278], ["Tm", 0.1507, 0.3246, 0.753], ["O", 0.7689, 0.3497, 0.9905], ["O", 0.2076, 0.852, 0.6886], ["O", 0.3452, 0.7975, 0.0026], ["Tm", 0.913, 0.2754, 0.8893], ["O", 0.1471, 0.9265, 0.9205], ["O", 0.3131, 0.1894, 0.7554], ["O", 0.0077, 0.0638, 0.3827], ["O", 0.7826, 0.1801, 0.2126], ["O", 0.7737, 0.6186, 0.8202], ["Tm", 0.1574, 0.6594, 0.6305], ["Sr", 0.4267, 0.6424, 0.104], ["Sr", 0.6933, 0.8322, 0.2572], ["Tm", 0.1188, 0.5446, 0.9391], ["O", 0.0506, 0.7772, 0.4472], ["O", 0.4844, 0.753, 0.7531], ["O", 0.885, 0.6041, 0.5235], ["O", 0.4782, 0.8265, 0.4469], ["O", 0.6578, 0.6228, 0.351], ["O", 0.8293, 0.8456, 0.4082], ["Sr", 0.9257, 0.6318, 0.3311], ["Sr", 0.6381, 0.9422, 0.5481], ["O", 0.3197, 0.6798, 0.5387], ["Sr", 0.8466, 0.7126, 0.9926], ["Tm", 0.2983, 0.1459, 0.5734], ["Tm", 0.4803, 0.6488, 0.4084], ["Tm", 0.5085, 0.356, 0.5963], ["O", 0.1276, 0.3016, 0.2802], ["O", 0.5767, 0.2918, 0.1808], ["O", 0.2593, 0.6424, 0.785], ["O", 0.1077, 0.5523, 0.3428]]}, "structure_after_r2scan": {"lattice_angstrom": [[11.861, -0.202, -0.077], [-0.202, 11.574, -0.432], [-0.077, -0.432, 11.708]], "sites_fractional": [["Sr", 0.2051, 0.6739, 0.3194], ["Sr", 0.0533, 0.0982, 0.0402], ["O", 0.0482, 0.3049, 0.9916], ["Tm", 0.1832, 0.7822, 0.0565], ["Tm", 0.0614, 0.8905, 0.8101], ["O", 0.309, 0.355, 0.151], ["O", 0.631, 0.0224, 0.3576], ["Tm", 0.5035, 0.8952, 0.0509], ["O", 0.3797, 0.3091, 0.5256], ["O", 0.656, 0.8295, 0.9905], ["Sr", 0.7749, 0.0066, 0.0528], ["O", 0.31, 0.0044, 0.4573], ["O", 0.9248, 0.2616, 0.4701], ["Tm", 0.5462, 0.1041, 0.7927], ["Tm", 0.4041, 0.3607, 0.8653], ["Sr", 0.2089, 0.0741, 0.2861], ["Tm", 0.6653, 0.2521, 0.0492], ["Tm", 0.6958, 0.6081, 0.5312], ["O", 0.4931, 0.2185, 0.947], ["O", 0.4414, 0.9608, 0.8839], ["Sr", 0.0969, 0.3791, 0.4887], ["O", 0.7885, 0.1764, 0.9352], ["O", 0.5697, 0.0736, 0.108], ["O", 0.7368, 0.4641, 0.6417], ["O", 0.1552, 0.8594, 0.2234], ["Tm", 0.9853, 0.8823, 0.2992], ["O", 0.3897, 0.5803, 0.273], ["O", 0.6545, 0.289, 0.4618], ["Sr", 0.6594, 0.4839, 0.8435], ["O", 0.0649, 0.7335, 0.9239], ["Tm", 0.3631, 0.8856, 0.5748], ["Tm", 0.8502, 0.0698, 0.7836], ["O", 0.4272, 0.1529, 0.2936], ["Tm", 0.9039, 0.8072, 0.5594], ["Tm", 0.1368, 0.3891, 0.1467], ["O", 0.2334, 0.4095, 0.8748], ["O", 0.5123, 0.4723, 0.9829], ["O", 0.938, 0.2503, 0.7549], ["O", 0.4746, 0.4604, 0.7373], ["Tm", 0.4626, 0.9736, 0.3382], ["Tm", 0.9283, 0.1675, 0.2946], ["O", 0.9962, 0.7363, 0.701], ["O", 0.4537, 0.0401, 0.6444], ["O", 0.9298, 0.0079, 0.1846], ["Tm", 0.4005, 0.5956, 0.6542], ["Tm", 0.2911, 0.0665, 0.8998], ["O", 0.119, 0.092, 0.8442], ["O", 0.6188, 0.2558, 0.7133], ["O", 0.8107, 0.1067, 0.6057], ["Tm", 0.4169, 0.2057, 0.1205], ["Tm", 0.6543, 0.8018, 0.7925], ["O", 0.164, 0.5852, 0.0687], ["Tm", 0.9009, 0.5728, 0.7019], ["Tm", 0.9914, 0.1065, 0.5591], ["O", 0.9676, 0.9639, 0.6668], ["O", 0.4961, 0.8314, 0.2216], ["Tm", 0.626, 0.1911, 0.3028], ["O", 0.5153, 0.5402, 0.5131], ["O", 0.8852, 0.7406, 0.1982], ["Sr", 0.4058, 0.387, 0.338], ["O", 0.2698, 0.1032, 0.0758], ["O", 0.0733, 0.5183, 0.6481], ["O", 0.6819, 0.9861, 0.7754], ["O", 0.9483, 0.505, 0.8633], ["O", 0.9157, 0.9495, 0.9088], ["O", 0.7218, 0.7771, 0.6138], ["O", 0.144, 0.2112, 0.6061], ["Sr", 0.6292, 0.5171, 0.1546], ["Tm", 0.7865, 0.2815, 0.5901], ["Tm", 0.3352, 0.8016, 0.8358], ["Tm", 0.1287, 0.2604, 0.7923], ["O", 0.7533, 0.4135, 0.0208], ["O", 0.2248, 0.8575, 0.6937], ["O", 0.3596, 0.7594, 0.0094], ["Tm", 0.8951, 0.3402, 0.9205], ["O", 0.2081, 0.9065, 0.9299], ["O", 0.3215, 0.2022, 0.7756], ["O", 0.0347, 0.0518, 0.3922], ["O", 0.7728, 0.2026, 0.1975], ["O", 0.7627, 0.6612, 0.8138], ["Tm", 0.1448, 0.6897, 0.611], ["Sr", 0.3624, 0.5627, 0.074], ["Sr", 0.7086, 0.829, 0.2734], ["Tm", 0.1251, 0.5584, 0.8728], ["O", 0.0527, 0.749, 0.4472], ["O", 0.4823, 0.747, 0.7289], ["O", 0.8698, 0.6131, 0.5192], ["O", 0.4994, 0.851, 0.4642], ["O", 0.6592, 0.6384, 0.3493], ["O", 0.8432, 0.888, 0.4176], ["Sr", 0.9251, 0.5932, 0.3279], ["Sr", 0.6676, 0.9673, 0.5482], ["O", 0.3147, 0.6881, 0.5136], ["Sr", 0.8762, 0.7214, 0.984], ["Tm", 0.318, 0.1576, 0.5903], ["Tm", 0.4854, 0.6784, 0.391], ["Tm", 0.5438, 0.3623, 0.5911], ["O", 0.0767, 0.2336, 0.2274], ["O", 0.5627, 0.328, 0.1958], ["O", 0.2574, 0.6374, 0.7613], ["O", 0.1002, 0.4881, 0.3092]]}, "notes_on_the_results": {"known_limit": "Against 12 measured cases on GaN and SiC, ten of this method's conduction edges were within about 0.8 eV, as often high as low. MgO's was about 3 eV too low, and that of an oxide of Al and Ti 1.5 eV too high. So a change in the barrier for electrons between insulators was no better than predicting none. Where our DFT code holds a lanthanide's 4f shell in the core, it uses pslibrary's PAW files with an added f projector. That projector was set by agreement with VASP, so a repeat in VASP isn't wholly independent. "}, "run_times": ["r²SCAN and HSE06 on the channel's crystal in our DFT code (4 atoms): 11 s on 16 vCPUs (Intel Xeon).", "melt, quench and vibrations of the glass with PET-MAD, 6 runs (101 atoms): 1,858 to 2,205 s each on 4 vCPUs (AMD EPYC).", "r²SCAN relaxation of the glass in our DFT code, 6 runs (101 atoms): 130 to 742 s each on 16 vCPUs (AMD EPYC, Intel Xeon).", "levels of the glass in our DFT code, once with HSE06 and twice with dielectric-dependent PBE0, 6 runs (101 atoms): 236 to 403 s each on 16 vCPUs (AMD EPYC, Intel Xeon).", "melt and quench of the insulator on the channel with PET-MAD, 10 runs (278 atoms): 1,214 to 5,338 s each on 16 vCPUs (AMD EPYC, Intel Xeon).", "r²SCAN relaxation of the stack in our DFT code, 10 runs (368 atoms): 481 to 932 s each on 16 vCPUs (AMD EPYC, Intel Xeon)."]}